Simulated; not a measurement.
{"formula": "NiRh6Ir2", "space_group": "P-1", "property": "Bader charges", "method": {"name": "r²SCAN, with Bader's analysis of the density", "program": "our DFT code", "known_error": "In our tests on over 100 crystals, our DFT code's and VASP's mean charges of an element differed by 0.01 e in the median, and by about 0.3 e at most, in perchlorates, where our DFT code's match a calculation with all the electrons."}, "notes": ["A Bader charge is not an oxidation state: in a salt it's usually smaller, and in an alloy it also counts how the atoms share the space.", "Our own script averages the atoms' charges, and gives any maximum of the density on a bond between two like atoms of a non-metal or metalloid to those atoms.", "Electrons between the atoms, as in an electride, count as an atom's unless the density has a maximum there.", "The values leave out spin–orbit coupling.", "The remaining notes are on the crystal's structure and ground state.", "r²SCAN can give a metal moments that are too large, or that the real one lacks, and can choose the wrong order."], "caution": "The crystal's structure or ground state is in some doubt; see the notes after the results.", "structure": {"cell": {"a": 4.646, "b": 4.653, "c": 6.709, "alpha": 96.59, "beta": 96.65, "gamma": 119.94}, "sites": [["Ni", "1a", 0, 0, 0], ["Rh", "2i", 0.1117, 0.4395, 0.3296], ["Rh", "2i", 0.2197, 0.2184, 0.6708], ["Rh", "2i", 0.3356, 0.6724, 0.9984], ["Ir", "2i", 0.4374, 0.1069, 0.3301]], "relaxed_in": "r²SCAN", "starting_structure": "a calculated one from the Alexandria database"}, "values": {"mean_charges_e": {"Ni": 0.3, "Rh": 0.01, "Ir": -0.18}, "mean_basin_volumes_Å3": {"Ni": 10.2, "Rh": 13.6, "Ir": 15.3}}, "ground_state": {"method": "r²SCAN", "program": "our DFT code", "energy_above_hull_meV_per_atom": 54, "magnetic_order": "ferromagnetic", "kind_of_order_is_decided_in_this_method": false}, "notes_on_the_results": {"notes": ["The remaining notes are on the crystal's structure and ground state.", "The magnetic order is undecided, since the lowest states are too close to rank with confidence."]}, "run_times": {"this_property": ["Our DFT code, r²SCAN single point with Bader charges (9 atoms, 880 k-points, spin-polarised): 2.2 min on 16 vCPUs (AMD EPYC)."]}}